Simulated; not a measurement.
{"material": "amorphous Sb₄₉Si₁₁Te₄₀", "family": "selector and phase-change alloys", "design": {"base": "Sb", "second": "Si", "second_percent": 11, "third": "Te", "third_percent": 40, "fourth": null, "fourth_percent": 0}, "nominal_atomic_percent": {"Sb": 49.0, "Si": 11.0, "Te": 40.0}, "method": "One cell of this glass, which learned potentials quenched from the melt and DFT then relaxed. One cell's values scatter about the glass's. The melts were cooled under a load, which was chosen to bring six trial glasses near their measured densities. So fast a quench leaves more disorder than a real glass has, and the composition may really crystallise or unmix. The cells were relaxed in r²SCAN+rVV10 at one k-point, without spin, first by VASP and then more tightly by our DFT code, which moved this cell's atoms by up to 0.22 Å. The density, the neighbours, the spectrum and HSE06's levels are our DFT code's, of the cells as it left them. The moduli, the formation energy and any dielectric constant are VASP's, of the cells as VASP had left them. A cell counts as relaxed if no force is over 0.15 eV/Å. A learned potential proposes how the ions follow a strain or a field, and directions in which it slides are pinned. That can leave one cell's modulus a fifth too high. The moduli are Voigt's averages, an upper bound. Neighbours are counted within 0.4 Å of the sum of their covalent radii but not across four-membered rings, and their means are over the atoms. The mean bond length averages each kind of bond's median. The formation energy is from the elements' crystals and molecules, whose runs had their own cutoff and k-meshes, with no correction. The electrons' responses are plain r²SCAN's. The spectrum is our DFT code's, of independent electrons on a 2×2×2 mesh, with the empty bands raised by HSE06's shift. Tauc's line is fitted where α is 100,000 to 400,000 per cm. The index is at 1550 nm, from that spectrum alone. The index leaves out the defects' absorption, below the Tauc gap or under 0.25 eV in r²SCAN. A nearly gapless cell's index can be a fifth from the others'. In plain r²SCAN this cell's gap is 0.36 eV at Γ, but 0.20 eV on the spectrum's mesh, so a gap at Γ overstates its band gap.", "check_against_measurements": {"summary": "Against measurements on chalcogenide films and glasses, this method's mean error, and its root-mean-square error in a change, were: density 3% low and 4% (32 cases, and 1 with no value); Young's modulus 14% low and 20% (32 cases); index 7% high and 11% (18 cases); dielectric constant κ 4% high and 24% (8 cases, and 2 with no value); Tauc gap 22% low and 29% (27 cases). Over amorphous materials of all sorts, they were 1% high and 2% for 50 bond lengths, and 1% high and 13% for 53 coordination numbers. Between like materials the Tauc gap did no better than predicting no change. There were too few cases to judge dielectric constant κ. No formation energy or thermal conductivity was compared. The check didn't have our DFT code's relaxation, spectra and levels, so the errors with those are untested.", "properties": {"density": {"bar": "met", "least_change_taken_as_resolved": "10%"}, "Young's modulus": {"bar": "missed, with an error in a change of 20%, against a bar of 13% and 44% for predicting no change", "least_change_taken_as_resolved": "22%"}, "refractive index": {"bar": "missed, with an error in a change of 11%, against a bar of 3.5% and 22% for predicting no change", "least_change_taken_as_resolved": "13%"}, "mean bond length": {"bar": "missed, with an error in a change of 2.7% among films, against a bar of 2% and 22% for predicting no change", "least_change_taken_as_resolved": "4%"}, "mean coordination number": {"bar": "missed, with an error in a change of 13% (15% among films), against a bar of 10% and 69% for predicting no change", "least_change_taken_as_resolved": "17%"}}, "failed": {"Tauc gap, between like materials": "an error in a change of 29%, against a bar of 9% and 24% for predicting no change"}}, "atoms_in_the_cell": {"Sb": 48, "Si": 11, "Te": 39}, "density_g_per_cm3": 5.624, "youngs_modulus_gpa": null, "mean_coordination": 2.755, "mean_bond_length_angstrom": 2.787, "formation_energy_ev_per_atom": 0.067, "refractive_index": 5.195, "tauc_gap_ev": 0.487, "bulk_modulus_gpa": null, "shear_modulus_gpa": null, "hse06_gap_between_levels_at_gamma_ev": 0.521, "failures": ["It gave no response to a field. As VASP had left it, its gap in r²SCAN is under 0.25 eV, which is too narrow for a finite field."], "structure_from_the_learned_potential": {"cubic_cell_side_angstrom": 14.7, "positions_angstrom": {"Sb": [[5.454, 10.679, 2.458], [12.061, 5.739, 13.818], [6.315, 11.588, 13.0], [11.822, 13.805, 3.34], [8.133, 13.947, 3.675], [13.961, 1.841, 12.888], [6.918, 5.707, 3.935], [14.543, 10.412, 5.996], [6.321, 1.447, 3.191], [5.857, 8.827, 10.318], [9.468, 6.695, 10.389], [0.6, 7.755, 5.294], [7.21, 12.623, 9.411], [6.314, 14.606, 7.439], [12.412, 0.151, 7.886], [0.31, 12.71, 13.091], [12.62, 3.427, 0.737], [12.514, 12.157, 11.734], [12.33, 6.55, 9.174], [13.411, 11.398, 2.87], [13.754, 1.285, 3.644], [12.158, 11.189, 0.242], [11.562, 4.359, 3.321], [8.55, 4.828, 8.225], [14.531, 7.169, 13.358], [11.595, 0.189, 11.931], [2.1, 11.731, 4.655], [3.977, 7.517, 12.046], [1.214, 12.414, 1.995], [9.8, 0.05, 14.167], [8.798, 9.161, 9.034], [8.965, 0.117, 6.315], [6.122, 12.304, 4.83], [12.507, 4.244, 11.398], [3.182, 9.258, 3.677], [1.866, 3.278, 13.707], [5.043, 4.486, 8.89], [4.698, 7.496, 8.03], [3.078, 3.676, 2.884], [6.24, 1.854, 9.626], [0.599, 0.015, 10.993], [10.65, 7.595, 5.37], [8.134, 10.373, 5.589], [1.86, 10.485, 8.092], [0.178, 6.041, 7.601], [2.265, 3.323, 9.034], [9.727, 9.841, 1.136], [10.499, 8.346, 12.745]], "Si": [[4.711, 3.952, 6.378], [6.444, 3.11, 14.39], [0.498, 0.202, 1.797], [11.841, 13.723, 0.742], [3.167, 10.048, 14.36], [13.894, 14.539, 14.604], [10.193, 2.473, 0.466], [2.63, 2.838, 6.51], [2.566, 0.561, 6.067], [3.716, 1.242, 9.678], [8.683, 3.805, 13.946]], "Te": [[13.85, 2.346, 8.845], [10.385, 10.48, 3.874], [4.766, 3.855, 12.664], [13.04, 8.649, 11.377], [2.076, 9.697, 12.132], [1.671, 7.857, 9.209], [7.989, 12.041, 0.743], [3.035, 13.949, 8.184], [13.48, 12.456, 9.056], [10.119, 0.384, 9.566], [5.222, 8.573, 14.381], [9.59, 3.254, 11.677], [11.093, 4.947, 6.869], [11.557, 9.109, 7.724], [0.21, 14.401, 5.705], [3.904, 14.614, 4.03], [4.294, 9.99, 6.634], [2.647, 1.291, 1.016], [9.838, 12.24, 7.048], [3.96, 12.439, 14.567], [7.042, 14.144, 11.822], [7.177, 8.511, 3.116], [8.246, 6.303, 14.285], [1.352, 5.13, 1.135], [6.958, 5.951, 11.692], [6.308, 0.7, 0.272], [7.524, 7.062, 6.833], [9.805, 6.354, 2.412], [4.165, 5.941, 4.868], [9.608, 2.214, 2.915], [0.782, 5.273, 11.493], [4.712, 11.441, 10.252], [5.536, 4.761, 1.441], [1.526, 9.14, 1.3], [0.881, 3.89, 5.075], [13.029, 7.28, 3.717], [6.973, 3.035, 5.695], [3.198, 0.467, 11.99], [9.355, 10.661, 11.433]]}}, "structure_relaxed_by_dft": {"cubic_cell_side_angstrom": 14.867, "positions_angstrom": {"Sb": [[5.596, 10.659, 2.463], [12.102, 5.791, 13.939], [6.46, 11.665, 13.212], [12.018, 14.066, 3.37], [8.189, 14.098, 3.763], [14.408, 2.038, 13.219], [6.854, 5.645, 3.596], [14.843, 10.597, 6.004], [6.459, 1.488, 3.321], [5.955, 8.969, 10.457], [9.523, 6.749, 10.51], [0.585, 7.919, 5.244], [7.275, 12.798, 9.553], [6.444, 14.733, 7.495], [12.532, 0.17, 8.079], [0.204, 12.991, 13.308], [12.73, 3.615, 0.792], [12.591, 12.36, 11.944], [12.397, 6.602, 8.819], [13.614, 11.673, 2.906], [13.937, 1.337, 3.726], [12.374, 11.495, 0.285], [11.753, 4.384, 3.435], [8.45, 4.82, 8.339], [14.565, 7.223, 13.455], [11.79, 0.272, 12.046], [2.236, 11.844, 4.631], [3.975, 7.714, 12.135], [1.25, 12.639, 2.022], [9.963, 0.187, 14.28], [8.864, 9.189, 9.095], [9.093, 0.129, 6.359], [6.111, 12.425, 4.839], [12.709, 3.994, 11.675], [3.271, 9.339, 3.66], [1.861, 3.648, 14.081], [5.092, 4.412, 9.075], [4.827, 7.502, 8.22], [3.0, 3.652, 3.012], [6.278, 1.787, 9.754], [0.567, 0.101, 11.21], [10.636, 7.858, 5.016], [8.177, 10.594, 5.715], [1.975, 10.586, 8.088], [0.204, 6.252, 7.586], [2.354, 3.208, 9.239], [9.973, 10.016, 1.027], [10.572, 8.453, 12.74]], "Si": [[4.882, 3.958, 6.507], [6.512, 3.042, 14.516], [0.548, 0.288, 1.868], [11.96, 14.051, 0.758], [3.233, 10.192, 14.578], [14.049, 14.834, 14.849], [10.34, 2.576, 0.485], [2.789, 2.833, 6.689], [2.655, 0.592, 6.088], [3.774, 1.054, 9.754], [8.741, 3.823, 14.147]], "Te": [[14.015, 2.344, 9.054], [10.375, 10.639, 3.87], [5.01, 3.262, 12.556], [13.129, 8.829, 11.571], [2.161, 9.918, 12.324], [1.416, 8.155, 9.348], [8.263, 12.173, 0.62], [3.115, 14.036, 8.123], [13.635, 12.679, 9.295], [10.218, 0.253, 9.732], [5.232, 8.621, 14.537], [9.661, 3.301, 11.885], [10.943, 5.01, 6.878], [11.619, 9.14, 7.8], [0.26, 14.673, 5.81], [3.92, 0.051, 3.948], [4.432, 9.891, 6.701], [2.625, 1.434, 0.899], [9.92, 12.389, 7.076], [4.176, 12.533, 0.045], [7.036, 14.267, 12.018], [7.318, 8.427, 3.084], [8.287, 6.337, 14.402], [1.086, 5.158, 1.56], [7.095, 6.023, 11.838], [6.421, 0.687, 0.565], [7.441, 7.089, 6.998], [9.958, 6.334, 2.493], [4.273, 5.886, 4.881], [9.781, 2.251, 2.951], [0.601, 5.394, 11.52], [4.803, 11.559, 10.331], [5.343, 4.757, 1.211], [1.547, 9.268, 1.318], [1.003, 3.891, 5.283], [13.169, 7.379, 3.728], [7.217, 3.155, 5.933], [3.27, 14.821, 11.953], [9.48, 10.777, 11.429]]}}, "structure_as_vasp_had_left_it": {"cubic_cell_side_angstrom": 14.868, "positions_angstrom": {"Sb": [[5.627, 10.692, 2.42], [12.07, 5.821, 13.977], [6.429, 11.627, 13.148], [12.029, 14.04, 3.39], [8.224, 14.076, 3.729], [14.369, 2.042, 13.215], [6.864, 5.695, 3.806], [14.851, 10.604, 5.982], [6.512, 1.489, 3.258], [5.975, 8.944, 10.44], [9.566, 6.708, 10.524], [0.611, 7.926, 5.216], [7.246, 12.772, 9.513], [6.408, 14.728, 7.459], [12.528, 0.151, 8.088], [0.228, 12.997, 13.32], [12.729, 3.627, 0.816], [12.603, 12.356, 11.975], [12.458, 6.609, 8.849], [13.645, 11.659, 2.908], [13.924, 1.347, 3.725], [12.41, 11.511, 0.272], [11.731, 4.397, 3.465], [8.538, 4.863, 8.425], [14.552, 7.257, 13.538], [11.776, 0.274, 12.067], [2.264, 11.869, 4.628], [3.951, 7.673, 12.084], [1.275, 12.647, 2.011], [9.947, 0.169, 14.308], [8.936, 9.165, 9.101], [9.076, 0.14, 6.341], [6.13, 12.431, 4.815], [12.676, 4.049, 11.686], [3.31, 9.36, 3.645], [1.859, 3.634, 14.031], [5.092, 4.415, 9.039], [4.873, 7.488, 8.169], [3.018, 3.618, 2.981], [6.285, 1.782, 9.721], [0.551, 0.117, 11.199], [10.699, 7.89, 5.032], [8.179, 10.589, 5.739], [2.003, 10.597, 8.061], [0.234, 6.238, 7.552], [2.34, 3.269, 9.249], [10.042, 9.987, 0.958], [10.521, 8.498, 12.908]], "Si": [[4.804, 3.954, 6.475], [6.514, 2.994, 14.528], [0.555, 0.296, 1.875], [11.968, 14.056, 0.776], [3.223, 10.169, 14.551], [14.051, 14.842, 14.861], [10.332, 2.577, 0.5], [2.708, 2.859, 6.687], [2.62, 0.615, 6.097], [3.762, 1.103, 9.747], [8.73, 3.805, 14.153]], "Te": [[14.0, 2.322, 9.094], [10.397, 10.617, 3.933], [5.019, 3.311, 12.57], [13.087, 8.915, 11.719], [2.132, 9.881, 12.303], [1.446, 8.162, 9.323], [8.297, 12.116, 0.544], [3.078, 14.072, 8.144], [13.632, 12.659, 9.309], [10.203, 0.237, 9.748], [5.204, 8.574, 14.502], [9.659, 3.287, 11.884], [11.023, 4.979, 6.963], [11.692, 9.153, 7.838], [0.235, 14.67, 5.811], [3.911, 0.106, 3.965], [4.462, 9.895, 6.668], [2.635, 1.431, 0.887], [9.906, 12.421, 7.118], [4.154, 12.525, 14.838], [7.019, 14.243, 11.986], [7.311, 8.463, 3.037], [8.244, 6.315, 14.402], [1.135, 5.172, 1.5], [7.091, 5.992, 11.798], [6.416, 0.613, 0.479], [7.478, 7.044, 6.922], [9.91, 6.341, 2.546], [4.183, 5.907, 4.881], [9.761, 2.244, 2.961], [0.576, 5.452, 11.562], [4.77, 11.535, 10.331], [5.436, 4.684, 1.346], [1.545, 9.283, 1.323], [0.934, 3.918, 5.271], [13.199, 7.361, 3.686], [7.09, 3.109, 5.845], [3.261, 0.026, 11.961], [9.467, 10.759, 11.431]]}}, "notes_on_the_results": {"why_null": "Values of youngs_modulus_gpa, bulk_modulus_gpa and shear_modulus_gpa that aren't known to be sound are left out."}, "run_times": ["melt and quench on a learned NEP in LAMMPS, and an anneal on PET-MAD-S 1.6, 6 runs (98 to 102 atoms): 1,244 to 1,306 s each on 4 vCPUs (AMD EPYC).", "r²SCAN+rVV10 relaxation in our DFT code, 6 runs (98 to 102 atoms): 62 to 149 s each on 8 vCPUs (AMD EPYC).", "r²SCAN optical spectrum and HSE06 levels in our DFT code, 6 runs (98 to 102 atoms): 122 to 331 s each on 16 vCPUs (AMD EPYC, Intel Xeon)."]}